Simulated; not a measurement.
{"formula": "CsTbS2", "space_group": "P6_3/mmc", "property": "band gap", "method": {"name": "HSE06, without phonons or spin–orbit coupling", "program": "our DFT code", "known_error": "In our tests on six semiconductors with 4f electrons in the core, HSE06's gap was narrower than the measured one, mostly an edge of absorption, by 0.35 eV on average and by up to 0.6."}, "notes": ["Real 4f levels can lie within the gap, and absorb light below it.", "The remaining notes are on the crystal's structure and ground state.", "Tb is calculated as trivalent, with its 4f electrons held in the core, so their moment and levels are left out. Its PAW file is pslibrary's, regenerated with an added f projector that was set by agreement with VASP."], "values": {"band_gap_eV": 3.06, "gap_type": "indirect", "valence_top_at": "Γ", "conduction_bottom_at": "M", "least_direct_gap_eV": 3.7, "least_direct_gap_at": "M"}, "structure": {"cell": {"a": 4.073, "c": 16.015}, "sites": [["Cs", "2c", "1/3", "2/3", 0.25], ["Tb", "2a", 0, 0, 0], ["S", "4f", "1/3", "2/3", 0.592]], "relaxed_in": "r²SCAN+rVV10", "starting_structure": "a calculated one from the Materials Project"}, "ground_state": {"method": "r²SCAN+rVV10", "program": "our DFT code", "energy_above_hull_meV_per_atom": 0, "band_gap_eV": 2.48, "magnetic_order_without_4f_moments": "none"}, "run_times": {"this_property": ["Our DFT code, HSE06 single point (8 atoms, 72 k-points): 15 s on 16 vCPUs (AMD EPYC)."]}}